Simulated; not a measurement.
{"formula": "Rb3PbCr2Br9", "space_group": "Cm", "property": "refractive index and optical absorption", "method": {"name": "r²SCAN+U+rVV10 by independent particles, moved to HSE06's gap, without excitons, local fields, phonons or spin–orbit coupling", "program": "dft", "known_error": "We have no test on magnets, and in our tests on 54 other crystals with direct gaps over 1.2 eV, it missed the refractive index measured below the gap by 3% on average."}, "notes": ["Spin–orbit coupling, which is left out, narrows the band gap by an estimated 0.07 eV, and may move the onsets by as much.", "HSE06 can hold up moments and open a false gap in a compound that is really a metal, as many with one d electron or a mixed valence are.", "The onsets share the error of HSE06's gap. In our tests on 44 magnetic insulators of 3d metals, HSE06 missed the measured gap, mostly an edge of absorption, by 0.7 eV on average, and was usually too wide.", "Coordinates of k are in the reciprocal axes of the conventional cell.", "The remaining notes are on the crystal's structure and ground state.", "In our tests on five chlorides and bromides, the gap in r²SCAN with a U was up to 1.5 eV too narrow.", "r²SCAN+U+rVV10 can choose the wrong magnetic order, or give one to a crystal that really has none.", "With a U, an order of the d orbitals can distort a crystal far more than it really does."], "caution": "Some of these results are doubtful; see the notes after them.", "values": {"refractive_index_at_long_wavelengths": 2.04, "electronic_permittivity": 4.15, "refractive_index_at_589_nm": 2.44, "refractive_index_at_589_nm_by_polarisation": {"at 28° from c": 2.26, "at 28° from a": 2.49, "along b": 2.55}, "birefringence_at_long_wavelengths": 0.031, "birefringence_at_589_nm": 0.292, "abbe_number": null, "onset_of_direct_absorption_at_1_per_μm_eV": 1.91, "onset_above_band_gap_eV": 0.08, "onset_of_direct_absorption_at_10_per_μm_eV": 2.12, "direct_absorption_at_589_nm_per_μm": 9.4, "efficiency_of_an_ideal_solar_cell_0.5_μm_thick_by_direct_absorption_percent": 23.3}, "structure": {"cell": {"a": 13.561, "b": 7.579, "c": 9.479, "beta": 90.59}, "sites": [["Rb", "2a", 0, 0, 0], ["Rb", "2a", 0.3207, 0, 0.3572], ["Rb", "2a", 0.6513, 0, 0.6742], ["Pb", "2a", 0.3282, 0, 0.8495], ["Cr", "2a", 0.6552, 0, 0.1922], ["Cr", "2a", 0.9877, 0, 0.4916], ["Br", "2a", 0.164, 0, 0.6554], ["Br", "2a", 0.5294, 0, 0.9931], ["Br", "2a", 0.7869, 0, 0.3796], ["Br", "4b", 0.0455, 0.2418, 0.3209], ["Br", "4b", 0.2597, 0.2582, 0.0498], ["Br", "4b", 0.4263, 0.2641, 0.6629]], "relaxed_in": "r²SCAN+U+rVV10 (U = 1 eV on Cr)", "starting_structure": "a calculated one from the Alexandria database"}, "ground_state": {"method": "r²SCAN+U+rVV10", "program": "dft", "energy_above_hull_meV_per_atom": 43, "magnetic_order": "ferromagnetic"}, "notes_on_the_results": {"notes": ["Every transition is moved up by 1.26 eV, which makes the least direct gap 1.91 eV, as in HSE06. The band gap in HSE06 is 1.83 eV, and without phonons nothing is absorbed between the two.", "The transition across r²SCAN+U+rVV10's least direct gap, at a point near k = (0.71, 0.33, 0.41), is weak: its Kane energy 2|p|²/m is 0.15 eV, as a mean over polarisations. No transition at that point up to 3.0 eV higher has a mean Kane energy of 1 eV.", "The polarisations' onsets lie close together: their spread, from where one reaches 1 per μm to where all do, is 0.01 eV.", "Up to 9 eV, the mean ε₂, smoothed by 0.1 eV, has peaks of 2.9 at 2.6 eV, 1.8 at 4.4 eV, 3.8 at 6.2 eV and 3.3 at 7.3 eV.", "Light of 589 nm lies above the direct gap, so the index there is the real part of a complex one, which we haven't tested and which can change fast with the wavelength. The mean index doesn't rise from 656 nm to 486, where it is 2.47 and 2.23, so it has no Abbe number.", "Sunlight (AM1.5G) offers 18.8 mA/cm² above the band gap of 1.83 eV, of which a film 500 nm thick on a mirror, with no reflection at its front, absorbs 16.6 by direct transitions. With only the radiative loss of a perfect absorber with that gap, a film's efficiency would be 23.3%. That is as uncertain as the absorption near the edge.", "The shift exceeds the gap that it corrects, so the strength of the absorption near the edge is uncertain. Where that absorption is strong, the index is uncertain too, even at long wavelengths. In a magnet one shift for all transitions is crude, and those within an ion's own shell, which colour many such crystals, are missing. If p, d or f levels of Pb form a band edge, spin–orbit coupling mixes them, which can brighten a weak or forbidden transition, though not one that parity forbids.", "The remaining notes are on the crystal's structure and ground state.", "The crystal's relaxation began in space group P-3m1 with 15 atoms in the primitive cell, and didn't keep that symmetry."]}, "run_times": {"this_property": ["HSE06 single point with band energies (15 atoms, 18 k-points, bands at 6 k-points, spin-polarised): 1.8 min on 16 vCPUs (Intel Xeon).", "r²SCAN+U+rVV10 single point with independent-particle optics (15 atoms, 90 k-points, 165 bands, k·p interpolation between the k-points, spin-polarised): 2.6 min on 16 vCPUs (Intel Xeon).", "r²SCAN+U+rVV10 single point with independent-particle optics (15 atoms, 90 k-points, 1 k-point for the optics, 35 empty bands, spin-polarised): 2.2 min on 16 vCPUs (Intel Xeon).", "Together these used 1.8 vCPU-hours."]}}